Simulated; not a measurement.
{"material": "amorphous Y₀.₈Al₀.₂O₁.₅ on GaN", "family": "amorphous insulators on GaN and silicon carbide", "design": {"channel": "GaN", "host": "Y", "guest": "Al", "share": 0.2, "nitrogen": 0}, "what": "one periodic stack of amorphous Y₀.₈Al₀.₂O₁.₅ and GaN(0001), with two interfaces", "formula": "Al9Ga120Y35H18N120O75", "method": "Quenched from the melt with the learned potential PET-MAD, and partly relaxed in r²SCAN with the channel's inner planes held. The barriers use this stack's line-up, HSE06 edges for the channel, and dielectric-dependent PBE0 edges for the vibrating glass. The channel is two mirrored halves, whose backs are capped with hydrogen and face each other across a gap.", "check_against_measurements": {"summary": "Barriers for holes were compared with 18 photoemission values from three groups, mostly of simple oxides on GaN. A change of insulator within one group's values was 0.63 eV off, against 1.03 eV for predicting no change, but among the metal oxides alone it was hardly better than predicting no change. Barriers for electrons failed the same check (1.6 eV off, no better than no change), and oxynitrides, the interface's own dipole and the other properties are unchecked.", "properties": {"barrier for holes": {"bar": "missed, with an error in a change of 0.63 eV, where 0.5 was allowed and predicting no change gives 1.03", "least_change_taken_as_resolved": "0.65 eV"}}, "failed": {"barrier for electrons": "an error in a change of 1.63 eV, against a bar of 0.50 and 1.60 for predicting no change"}}, "known_limit": "Against 12 measured cases on GaN and SiC, ten of this method's conduction edges were within about 0.8 eV, as often high as low. MgO's was about 3 eV too low, and that of an oxide of Al and Ti 1.5 eV too high. So a change in the barrier for electrons between insulators was no better than predicting none.", "caveats": ["By our own rule, a cell is partly crystallised if its cations' strongest Bragg peak is over half a perfect crystal's. Glassy ones have 0.15 to 0.4 of it, and some lie between.", "The hybrid's gaps of these glasses can miss those of real films by about 2 eV either way. Silica's is 9.9 eV against a measured 8.9 (Afanas'ev and Stesmans, 2000), and MgO's barriers on GaN are 2.3 eV for holes and 0.1 for electrons, against a measured 1.2 and 2.8 (Supardan and colleagues, 2019)."], "quench_ps": 13.8, "partly_crystallised": false, "strongest_bragg_peak_of_the_cations": 0.269, "barriers_ev": {"electrons": 1.275, "holes": 1.662}, "r2scan_gap_at_one_k_point_ev": 2.401, "largest_force_left_ev_angstrom": 0.293, "structure_from_learned_potential": {"lattice_angstrom": [[9.567, 5.524, 0.0], [-9.567, 5.524, 0.0], [0.0, 0.0, 46.194]], "sites_fractional": [["Ga", 0.9987, 0.5032, 0.6074], ["Ga", 0.1668, 0.838, 0.606], ["Ga", 0.0044, 0.0028, 0.6092], ["Ga", 0.1717, 0.3436, 0.6074], ["Ga", 0.3357, 0.6782, 0.6062], ["Ga", 0.3356, 0.1727, 0.6092], ["Ga", 0.5011, 0.5058, 0.6074], ["Ga", 0.6724, 0.8368, 0.6066], ["Ga", 0.505, 0.006, 0.6072], ["Ga", 0.6671, 0.3396, 0.6066], ["Ga", 0.8289, 0.6688, 0.606], ["Ga", 0.8314, 0.1657, 0.6077], ["N", 0.1655, 0.67, 0.5931], ["N", 0.3361, 0.0052, 0.5941], ["N", 0.1691, 0.1731, 0.5945], ["N", 0.3361, 0.5095, 0.5938], ["N", 0.5059, 0.84, 0.5931], ["N", 0.4991, 0.3384, 0.5935], ["N", 0.6646, 0.6686, 0.5922], ["N", 0.839, 0.0043, 0.5937], ["N", 0.6689, 0.1712, 0.5936], ["N", 0.8336, 0.5045, 0.5927], ["N", 0.9996, 0.8362, 0.5937], ["N", 0.9993, 0.3348, 0.5944], ["Ga", 0.1662, 0.6667, 0.5509], ["Ga", 0.3341, 0.0013, 0.5515], ["Ga", 0.167, 0.1673, 0.5519], ["Ga", 0.3339, 0.5011, 0.5512], ["Ga", 0.5011, 0.8342, 0.551], ["Ga", 0.4995, 0.3337, 0.5514], ["Ga", 0.666, 0.6665, 0.5506], ["Ga", 0.8347, 0.0008, 0.5514], ["Ga", 0.6671, 0.1672, 0.5512], ["Ga", 0.8334, 0.5005, 0.5509], ["Ga", 0.9998, 0.834, 0.5512], ["Ga", 0.9998, 0.3333, 0.5516], ["N", 0.0, 0.5, 0.5373], ["N", 0.1667, 0.8333, 0.5373], ["N", 0.0, 0.0, 0.5373], ["N", 0.1667, 0.3333, 0.5373], ["N", 0.3333, 0.6667, 0.5373], ["N", 0.3333, 0.1667, 0.5373], ["N", 0.5, 0.5, 0.5373], ["N", 0.6667, 0.8333, 0.5373], ["N", 0.5, 0.0, 0.5373], ["N", 0.6667, 0.3333, 0.5373], ["N", 0.8333, 0.6667, 0.5373], ["N", 0.8333, 0.1667, 0.5373], ["Ga", 0.0, 0.5, 0.4949], ["Ga", 0.1667, 0.8333, 0.4949], ["Ga", 0.0, 0.0, 0.4949], ["Ga", 0.1667, 0.3333, 0.4949], ["Ga", 0.3333, 0.6667, 0.4949], ["Ga", 0.3333, 0.1667, 0.4949], ["Ga", 0.5, 0.5, 0.4949], ["Ga", 0.6667, 0.8333, 0.4949], ["Ga", 0.5, 0.0, 0.4949], ["Ga", 0.6667, 0.3333, 0.4949], ["Ga", 0.8333, 0.6667, 0.4949], ["Ga", 0.8333, 0.1667, 0.4949], ["N", 0.1667, 0.6667, 0.4811], ["N", 0.3333, 1.0, 0.4811], ["N", 0.1667, 0.1667, 0.4811], ["N", 0.3333, 0.5, 0.4811], ["N", 0.5, 0.8333, 0.4811], ["N", 0.5, 0.3333, 0.4811], ["N", 0.6667, 0.6667, 0.4811], ["N", 0.8333, 1.0, 0.4811], ["N", 0.6667, 0.1667, 0.4811], ["N", 0.8333, 0.5, 0.4811], ["N", 0.0, 0.8333, 0.4811], ["N", 1.0, 0.3333, 0.4811], ["Ga", 0.1667, 0.6667, 0.4387], ["Ga", 0.3333, 1.0, 0.4387], ["Ga", 0.1667, 0.1667, 0.4387], ["Ga", 0.3333, 0.5, 0.4387], ["Ga", 0.5, 0.8333, 0.4387], ["Ga", 0.5, 0.3333, 0.4387], ["Ga", 0.6667, 0.6667, 0.4387], ["Ga", 0.8333, 1.0, 0.4387], ["Ga", 0.6667, 0.1667, 0.4387], ["Ga", 0.8333, 0.5, 0.4387], ["Ga", 0.0, 0.8333, 0.4387], ["Ga", 1.0, 0.3333, 0.4387], ["N", 0.0, 0.5, 0.4249], ["N", 0.1667, 0.8333, 0.4249], ["N", 0.0, 0.0, 0.4249], ["N", 0.1667, 0.3333, 0.4249], ["N", 0.3333, 0.6667, 0.4249], ["N", 0.3333, 0.1667, 0.4249], ["N", 0.5, 0.5, 0.4249], ["N", 0.6667, 0.8333, 0.4249], ["N", 0.5, 0.0, 0.4249], ["N", 0.6667, 0.3333, 0.4249], ["N", 0.8333, 0.6667, 0.4249], ["N", 0.8333, 0.1667, 0.4249], ["Ga", 0.0, 0.5, 0.3825], ["Ga", 0.1667, 0.8333, 0.3825], ["Ga", 0.0, 0.0, 0.3825], ["Ga", 0.1667, 0.3333, 0.3825], ["Ga", 0.3333, 0.6667, 0.3825], ["Ga", 0.3333, 0.1667, 0.3825], ["Ga", 0.5, 0.5, 0.3825], ["Ga", 0.6667, 0.8333, 0.3825], ["Ga", 0.5, 0.0, 0.3825], ["Ga", 0.6667, 0.3333, 0.3825], ["Ga", 0.8333, 0.6667, 0.3825], ["Ga", 0.8333, 0.1667, 0.3825], ["N", 0.1667, 0.6667, 0.3686], ["N", 0.3333, 1.0, 0.3686], ["N", 0.1667, 0.1667, 0.3686], ["N", 0.3333, 0.5, 0.3686], ["N", 0.5, 0.8333, 0.3686], ["N", 0.5, 0.3333, 0.3686], ["N", 0.6667, 0.6667, 0.3686], ["N", 0.8333, 1.0, 0.3686], ["N", 0.6667, 0.1667, 0.3686], ["N", 0.8333, 0.5, 0.3686], ["N", 0.0, 0.8333, 0.3686], ["N", 1.0, 0.3333, 0.3686], ["H", 0.3333, 1.0, 0.3466], ["H", 0.1667, 0.1667, 0.3466], ["H", 0.3333, 0.5, 0.3466], ["H", 0.5, 0.8333, 0.3466], ["H", 0.6667, 0.6667, 0.3466], ["H", 0.6667, 0.1667, 0.3466], ["H", 0.8333, 0.5, 0.3466], ["H", 0.0, 0.8333, 0.3466], ["H", 1.0, 0.3333, 0.3466], ["Ga", 0.9958, 0.5005, 0.9984], ["Ga", 0.1681, 0.836, 0.0026], ["Ga", 0.0026, 0.999, 0.9988], ["Ga", 0.1651, 0.329, 0.9982], ["Ga", 0.3286, 0.6633, 0.002], ["Ga", 0.3378, 0.1729, 0.9995], ["Ga", 0.5028, 0.5056, 0.9988], ["Ga", 0.6635, 0.8327, 0.9996], ["Ga", 0.4959, 0.9959, 0.0029], ["Ga", 0.6671, 0.3335, 0.9988], ["Ga", 0.8347, 0.6676, 0.9986], ["Ga", 0.834, 0.1661, 0.0022], ["N", 0.1622, 0.6651, 0.0144], ["N", 0.3353, 0.0055, 0.0148], ["N", 0.1674, 0.1664, 0.0135], ["N", 0.3308, 0.4962, 0.0134], ["N", 0.4973, 0.8303, 0.0151], ["N", 0.5031, 0.3375, 0.013], ["N", 0.6694, 0.6696, 0.0135], ["N", 0.8344, 0.9973, 0.0132], ["N", 0.6647, 0.1654, 0.0145], ["N", 0.8309, 0.4996, 0.0132], ["N", 0.9982, 0.8331, 0.0143], ["N", 0.0014, 0.3357, 0.0132], ["Ga", 0.1656, 0.6659, 0.0565], ["Ga", 0.3337, 0.0014, 0.0568], ["Ga", 0.1666, 0.1666, 0.0558], ["Ga", 0.3331, 0.4987, 0.0558], ["Ga", 0.5002, 0.8328, 0.0569], ["Ga", 0.5008, 0.334, 0.0556], ["Ga", 0.6673, 0.6669, 0.0557], ["Ga", 0.8337, 0.9989, 0.0559], ["Ga", 0.6665, 0.1672, 0.0565], ["Ga", 0.8331, 0.5001, 0.0556], ["Ga", 0.9989, 0.8332, 0.0562], ["Ga", 0.0013, 0.3346, 0.0558], ["N", 0.0, 0.5, 0.0701], ["N", 0.1667, 0.8333, 0.0701], ["N", 0.0, 0.0, 0.0701], ["N", 0.1667, 0.3333, 0.0701], ["N", 0.3333, 0.6667, 0.0701], ["N", 0.3333, 0.1667, 0.0701], ["N", 0.5, 0.5, 0.0701], ["N", 0.6667, 0.8333, 0.0701], ["N", 0.5, 0.0, 0.0701], ["N", 0.6667, 0.3333, 0.0701], ["N", 0.8333, 0.6667, 0.0701], ["N", 0.8333, 0.1667, 0.0701], ["Ga", 0.0, 0.5, 0.1124], ["Ga", 0.1667, 0.8333, 0.1124], ["Ga", 0.0, 0.0, 0.1124], ["Ga", 0.1667, 0.3333, 0.1124], ["Ga", 0.3333, 0.6667, 0.1124], ["Ga", 0.3333, 0.1667, 0.1124], ["Ga", 0.5, 0.5, 0.1124], ["Ga", 0.6667, 0.8333, 0.1124], ["Ga", 0.5, 0.0, 0.1124], ["Ga", 0.6667, 0.3333, 0.1124], ["Ga", 0.8333, 0.6667, 0.1124], ["Ga", 0.8333, 0.1667, 0.1124], ["N", 0.1667, 0.6667, 0.1263], ["N", 0.3333, 1.0, 0.1263], ["N", 0.1667, 0.1667, 0.1263], ["N", 0.3333, 0.5, 0.1263], ["N", 0.5, 0.8333, 0.1263], ["N", 0.5, 0.3333, 0.1263], ["N", 0.6667, 0.6667, 0.1263], ["N", 0.8333, 1.0, 0.1263], ["N", 0.6667, 0.1667, 0.1263], ["N", 0.8333, 0.5, 0.1263], ["N", 0.0, 0.8333, 0.1263], ["N", 1.0, 0.3333, 0.1263], ["Ga", 0.1667, 0.6667, 0.1687], ["Ga", 0.3333, 1.0, 0.1687], ["Ga", 0.1667, 0.1667, 0.1687], ["Ga", 0.3333, 0.5, 0.1687], ["Ga", 0.5, 0.8333, 0.1687], ["Ga", 0.5, 0.3333, 0.1687], ["Ga", 0.6667, 0.6667, 0.1687], ["Ga", 0.8333, 1.0, 0.1687], ["Ga", 0.6667, 0.1667, 0.1687], ["Ga", 0.8333, 0.5, 0.1687], ["Ga", 0.0, 0.8333, 0.1687], ["Ga", 1.0, 0.3333, 0.1687], ["N", 0.0, 0.5, 0.1825], ["N", 0.1667, 0.8333, 0.1825], ["N", 0.0, 0.0, 0.1825], ["N", 0.1667, 0.3333, 0.1825], ["N", 0.3333, 0.6667, 0.1825], ["N", 0.3333, 0.1667, 0.1825], ["N", 0.5, 0.5, 0.1825], ["N", 0.6667, 0.8333, 0.1825], ["N", 0.5, 0.0, 0.1825], ["N", 0.6667, 0.3333, 0.1825], ["N", 0.8333, 0.6667, 0.1825], ["N", 0.8333, 0.1667, 0.1825], ["Ga", 0.0, 0.5, 0.2249], ["Ga", 0.1667, 0.8333, 0.2249], ["Ga", 0.0, 0.0, 0.2249], ["Ga", 0.1667, 0.3333, 0.2249], ["Ga", 0.3333, 0.6667, 0.2249], ["Ga", 0.3333, 0.1667, 0.2249], ["Ga", 0.5, 0.5, 0.2249], ["Ga", 0.6667, 0.8333, 0.2249], ["Ga", 0.5, 0.0, 0.2249], ["Ga", 0.6667, 0.3333, 0.2249], ["Ga", 0.8333, 0.6667, 0.2249], ["Ga", 0.8333, 0.1667, 0.2249], ["N", 0.1667, 0.6667, 0.2387], ["N", 0.3333, 1.0, 0.2387], ["N", 0.1667, 0.1667, 0.2387], ["N", 0.3333, 0.5, 0.2387], ["N", 0.5, 0.8333, 0.2387], ["N", 0.5, 0.3333, 0.2387], ["N", 0.6667, 0.6667, 0.2387], ["N", 0.8333, 1.0, 0.2387], ["N", 0.6667, 0.1667, 0.2387], ["N", 0.8333, 0.5, 0.2387], ["N", 0.0, 0.8333, 0.2387], ["N", 1.0, 0.3333, 0.2387], ["H", 0.3333, 1.0, 0.2608], ["H", 0.1667, 0.1667, 0.2608], ["H", 0.3333, 0.5, 0.2608], ["H", 0.5, 0.8333, 0.2608], ["H", 0.6667, 0.6667, 0.2608], ["H", 0.6667, 0.1667, 0.2608], ["H", 0.8333, 0.5, 0.2608], ["H", 0.0, 0.8333, 0.2608], ["H", 1.0, 0.3333, 0.2608], ["O", 0.82, 0.1468, 0.6492], ["O", 0.8074, 0.2848, 0.8145], ["Y", 0.0718, 0.4408, 0.7284], ["Y", 0.29, 0.0172, 0.8702], ["O", 0.3735, 0.44, 0.7102], ["Y", 0.2985, 0.8094, 0.8129], ["O", 0.6696, 0.301, 0.9592], ["O", 0.0915, 0.6026, 0.9047], ["Al", 0.6535, 0.1381, 0.9507], ["O", 0.7464, 0.8564, 0.799], ["O", 0.7948, 0.9268, 0.906], ["O", 0.902, 0.7604, 0.8984], ["Y", 0.0395, 0.7327, 0.9306], ["O", 0.3336, 0.1775, 0.9586], ["Al", 0.3333, 0.8607, 0.6605], ["O", 0.0544, 0.8279, 0.7048], ["Al", 0.0123, 0.5725, 0.7856], ["O", 0.5046, 0.9535, 0.7944], ["Y", 0.1664, 0.4955, 0.9351], ["O", 0.932, 0.2451, 0.7047], ["Y", 0.5598, 0.6228, 0.7305], ["O", 0.1865, 0.7807, 0.8568], ["O", 0.9725, 0.57, 0.8216], ["O", 0.9798, 0.5026, 0.6467], ["O", 0.2946, 0.9709, 0.7579], ["O", 0.3242, 0.6752, 0.9621], ["O", 0.919, 0.4233, 0.7625], ["Y", 0.488, 0.1065, 0.7309], ["O", 0.5013, 0.9878, 0.6478], ["O", 0.6294, 0.8193, 0.9598], ["O", 0.7678, 0.0775, 0.8488], ["O", 0.9362, 0.5127, 0.704], ["Y", 0.0269, 0.1892, 0.6679], ["O", 0.1831, 0.3727, 0.6477], ["Y", 0.2313, 0.089, 0.7883], ["Y", 0.6215, 0.9061, 0.7641], ["Y", 0.633, 0.9782, 0.8868], ["O", 0.49, 0.6686, 0.773], ["O", 0.9971, 0.694, 0.7637], ["O", 0.6406, 0.2699, 0.7652], ["Al", 0.6626, 0.6727, 0.6648], ["O", 0.1801, 0.8699, 0.964], ["Y", 0.5544, 0.4012, 0.7927], ["O", 0.6631, 0.3396, 0.6459], ["O", 0.9775, 0.322, 0.9057], ["O", 0.0305, 0.0144, 0.6491], ["Y", 0.9505, 0.0952, 0.7395], ["Y", 0.592, 0.1129, 0.8269], ["O", 0.5142, 0.5222, 0.9595], ["Y", 0.3996, 0.3682, 0.9274], ["Y", 0.9715, 0.6739, 0.6707], ["Y", 0.5888, 0.4154, 0.864], ["O", 0.5953, 0.5101, 0.9054], ["O", 0.8178, 0.1227, 0.7719], ["Al", 0.9347, 0.9301, 0.8857], ["Al", 0.1912, 0.0195, 0.9471], ["O", 0.6021, 0.9927, 0.7222], ["O", 0.9928, 0.5107, 0.9582], ["Y", 0.9068, 0.0462, 0.8192], ["Y", 0.2077, 0.303, 0.8658], ["O", 0.1862, 0.6092, 0.7812], ["Y", 0.5646, 0.6861, 0.8198], ["Y", 0.5113, 0.3454, 0.6758], ["O", 0.7029, 0.5948, 0.8332], ["Y", 0.8359, 0.391, 0.9206], ["Y", 0.2812, 0.6617, 0.8762], ["Y", 0.8604, 0.7858, 0.77], ["O", 0.3437, 0.1808, 0.6488], ["O", 0.017, 0.0057, 0.7751], ["O", 0.4331, 0.7524, 0.8411], ["Y", 0.6354, 0.9466, 0.6772], ["O", 0.6842, 0.5717, 0.6968], ["O", 0.1211, 0.1499, 0.7074], ["O", 0.6917, 0.8319, 0.6461], ["O", 0.5388, 0.2735, 0.8274], ["Y", 0.8179, 0.3273, 0.6725], ["O", 0.8078, 0.4527, 0.8755], ["Al", 0.4749, 0.8154, 0.9474], ["O", 0.0589, 0.1115, 0.8898], ["O", 0.2332, 0.6234, 0.7087], ["O", 0.3701, 0.2571, 0.8811], ["O", 0.8131, 0.1524, 0.9626], ["O", 0.3381, 0.9269, 0.6955], ["O", 0.5079, 0.5255, 0.6483], ["O", 0.4882, 0.0339, 0.8675], ["O", 0.18, 0.9544, 0.9123], ["O", 0.3681, 0.1962, 0.7108], ["O", 0.8471, 0.676, 0.9585], ["O", 0.9438, 0.9008, 0.8481], ["Y", 0.1859, 0.7851, 0.7316], ["O", 0.2858, 0.9995, 0.822], ["Y", 0.7655, 0.4668, 0.7321], ["Y", 0.1991, 0.026, 0.6815], ["O", 0.1339, 0.215, 0.819], ["O", 0.6904, 0.1577, 0.914], ["O", 0.2928, 0.4677, 0.9009], ["O", 0.7742, 0.862, 0.7373], ["O", 0.1464, 0.3146, 0.7517], ["Y", 0.9561, 0.1379, 0.9306], ["Al", 0.791, 0.2644, 0.7776], ["Al", 0.2799, 0.2799, 0.7296], ["O", 0.0307, 0.0129, 0.9582], ["O", 0.1746, 0.8429, 0.6472], ["O", 0.6484, 0.2896, 0.7037], ["O", 0.8083, 0.673, 0.6458], ["O", 0.4172, 0.4572, 0.8212], ["O", 0.6846, 0.5671, 0.7609], ["Y", 0.7009, 0.6984, 0.9311], ["O", 0.363, 0.293, 0.7658], ["O", 0.1579, 0.4609, 0.8443], ["Y", 0.9348, 0.3826, 0.8514], ["O", 0.5058, 0.9823, 0.9616], ["Y", 0.9255, 0.687, 0.8535], ["Y", 0.3333, 0.5573, 0.6748], ["Y", 0.2365, 0.4254, 0.7965], ["O", 0.5521, 0.7215, 0.6899], ["O", 0.3343, 0.7125, 0.6462], ["O", 0.4558, 0.7967, 0.9098], ["O", 0.152, 0.3158, 0.9577]]}, "structure_after_r2scan": {"lattice_angstrom": [[9.567, 5.524, 0.0], [-9.567, 5.524, 0.0], [0.0, 0.0, 46.194]], "sites_fractional": [["Ga", 0.9983, 0.4999, 0.6087], ["Ga", 0.1658, 0.8325, 0.6062], ["Ga", 0.0056, 0.9982, 0.6091], ["Ga", 0.1713, 0.3388, 0.6077], ["Ga", 0.336, 0.6714, 0.6064], ["Ga", 0.3366, 0.1693, 0.6096], ["Ga", 0.5031, 0.5016, 0.6078], ["Ga", 0.6718, 0.8334, 0.607], ["Ga", 0.5028, 0.0008, 0.6071], ["Ga", 0.6693, 0.3353, 0.608], ["Ga", 0.8302, 0.6666, 0.6056], ["Ga", 0.8314, 0.1617, 0.6086], ["N", 0.166, 0.6652, 0.5934], ["N", 0.3347, 0.0011, 0.5941], ["N", 0.17, 0.1698, 0.5945], ["N", 0.337, 0.5041, 0.594], ["N", 0.5048, 0.8353, 0.5931], ["N", 0.5018, 0.3349, 0.5941], ["N", 0.6648, 0.6659, 0.5922], ["N", 0.8393, 0.001, 0.5941], ["N", 0.6688, 0.1669, 0.5941], ["N", 0.8339, 0.5011, 0.5931], ["N", 0.0008, 0.833, 0.5933], ["N", 0.999, 0.3319, 0.5949], ["Ga", 0.166, 0.666, 0.5512], ["Ga", 0.3338, 0.0009, 0.5516], ["Ga", 0.1673, 0.167, 0.552], ["Ga", 0.3341, 0.5005, 0.5514], ["Ga", 0.501, 0.8338, 0.5511], ["Ga", 0.5001, 0.3334, 0.5518], ["Ga", 0.6659, 0.6664, 0.5507], ["Ga", 0.8347, 0.0005, 0.5517], ["Ga", 0.6672, 0.1669, 0.5516], ["Ga", 0.8334, 0.4999, 0.5513], ["Ga", 0.0001, 0.8338, 0.5511], ["Ga", 0.9996, 0.333, 0.552], ["N", 0.0, 0.5, 0.5373], ["N", 0.1667, 0.8333, 0.5373], ["N", 0.0, 0.0, 0.5373], ["N", 0.1667, 0.3333, 0.5373], ["N", 0.3333, 0.6667, 0.5373], ["N", 0.3333, 0.1667, 0.5373], ["N", 0.5, 0.5, 0.5373], ["N", 0.6667, 0.8333, 0.5373], ["N", 0.5, 0.0, 0.5373], ["N", 0.6667, 0.3333, 0.5373], ["N", 0.8333, 0.6667, 0.5373], ["N", 0.8333, 0.1667, 0.5373], ["Ga", 0.0, 0.5, 0.4949], ["Ga", 0.1667, 0.8333, 0.4949], ["Ga", 0.0, 0.0, 0.4949], ["Ga", 0.1667, 0.3333, 0.4949], ["Ga", 0.3333, 0.6667, 0.4949], ["Ga", 0.3333, 0.1667, 0.4949], ["Ga", 0.5, 0.5, 0.4949], ["Ga", 0.6667, 0.8333, 0.4949], ["Ga", 0.5, 0.0, 0.4949], ["Ga", 0.6667, 0.3333, 0.4949], ["Ga", 0.8333, 0.6667, 0.4949], ["Ga", 0.8333, 0.1667, 0.4949], ["N", 0.1667, 0.6667, 0.4811], ["N", 0.3333, 1.0, 0.4811], ["N", 0.1667, 0.1667, 0.4811], ["N", 0.3333, 0.5, 0.4811], ["N", 0.5, 0.8333, 0.4811], ["N", 0.5, 0.3333, 0.4811], ["N", 0.6667, 0.6667, 0.4811], ["N", 0.8333, 1.0, 0.4811], ["N", 0.6667, 0.1667, 0.4811], ["N", 0.8333, 0.5, 0.4811], ["N", 0.0, 0.8333, 0.4811], ["N", 1.0, 0.3333, 0.4811], ["Ga", 0.1667, 0.6667, 0.4387], ["Ga", 0.3333, 1.0, 0.4387], ["Ga", 0.1667, 0.1667, 0.4387], ["Ga", 0.3333, 0.5, 0.4387], ["Ga", 0.5, 0.8333, 0.4387], ["Ga", 0.5, 0.3333, 0.4387], ["Ga", 0.6667, 0.6667, 0.4387], ["Ga", 0.8333, 1.0, 0.4387], ["Ga", 0.6667, 0.1667, 0.4387], ["Ga", 0.8333, 0.5, 0.4387], ["Ga", 0.0, 0.8333, 0.4387], ["Ga", 1.0, 0.3333, 0.4387], ["N", 0.0, 0.5, 0.4249], ["N", 0.1667, 0.8333, 0.4249], ["N", 0.0, 0.0, 0.4249], ["N", 0.1667, 0.3333, 0.4249], ["N", 0.3333, 0.6667, 0.4249], ["N", 0.3333, 0.1667, 0.4249], ["N", 0.5, 0.5, 0.4249], ["N", 0.6667, 0.8333, 0.4249], ["N", 0.5, 0.0, 0.4249], ["N", 0.6667, 0.3333, 0.4249], ["N", 0.8333, 0.6667, 0.4249], ["N", 0.8333, 0.1667, 0.4249], ["Ga", 0.0, 0.5, 0.3825], ["Ga", 0.1667, 0.8333, 0.3825], ["Ga", 0.0, 0.0, 0.3825], ["Ga", 0.1667, 0.3333, 0.3825], ["Ga", 0.3333, 0.6667, 0.3825], ["Ga", 0.3333, 0.1667, 0.3825], ["Ga", 0.5, 0.5, 0.3825], ["Ga", 0.6667, 0.8333, 0.3825], ["Ga", 0.5, 0.0, 0.3825], ["Ga", 0.6667, 0.3333, 0.3825], ["Ga", 0.8333, 0.6667, 0.3825], ["Ga", 0.8333, 0.1667, 0.3825], ["N", 0.1667, 0.6667, 0.3686], ["N", 0.3333, 1.0, 0.3686], ["N", 0.1667, 0.1667, 0.3686], ["N", 0.3333, 0.5, 0.3686], ["N", 0.5, 0.8333, 0.3686], ["N", 0.5, 0.3333, 0.3686], ["N", 0.6667, 0.6667, 0.3686], ["N", 0.8333, 1.0, 0.3686], ["N", 0.6667, 0.1667, 0.3686], ["N", 0.8333, 0.5, 0.3686], ["N", 0.0, 0.8333, 0.3686], ["N", 1.0, 0.3333, 0.3686], ["H", 0.3333, 1.0, 0.3466], ["H", 0.1667, 0.1667, 0.3466], ["H", 0.3333, 0.5, 0.3466], ["H", 0.5, 0.8333, 0.3466], ["H", 0.6667, 0.6667, 0.3466], ["H", 0.6667, 0.1667, 0.3466], ["H", 0.8333, 0.5, 0.3466], ["H", 0.0, 0.8333, 0.3466], ["H", 1.0, 0.3333, 0.3466], ["Ga", 0.9947, 0.501, 0.9967], ["Ga", 0.1663, 0.8367, 0.0014], ["Ga", 0.0003, 0.0006, 0.9994], ["Ga", 0.1628, 0.3307, 0.9981], ["Ga", 0.3267, 0.6621, 0.0015], ["Ga", 0.3345, 0.1711, 0.9994], ["Ga", 0.5011, 0.5054, 0.9985], ["Ga", 0.6642, 0.8315, 0.0001], ["Ga", 0.4943, 0.9927, 0.0022], ["Ga", 0.6629, 0.3309, 0.9994], ["Ga", 0.8335, 0.6673, 0.9988], ["Ga", 0.8307, 0.1659, 0.0014], ["N", 0.1605, 0.6657, 0.0134], ["N", 0.3341, 0.0038, 0.0142], ["N", 0.1664, 0.1677, 0.0136], ["N", 0.3298, 0.4965, 0.0133], ["N", 0.4962, 0.8286, 0.0149], ["N", 0.4996, 0.3363, 0.013], ["N", 0.6683, 0.668, 0.0138], ["N", 0.8327, 0.9988, 0.0134], ["N", 0.6615, 0.163, 0.0144], ["N", 0.8298, 0.4981, 0.0127], ["N", 0.9979, 0.834, 0.0141], ["N", 0.9979, 0.3362, 0.0127], ["Ga", 0.165, 0.6659, 0.0559], ["Ga", 0.3335, 0.0011, 0.0565], ["Ga", 0.1667, 0.1672, 0.0558], ["Ga", 0.3329, 0.4987, 0.0557], ["Ga", 0.4998, 0.8325, 0.0568], ["Ga", 0.5, 0.334, 0.0556], ["Ga", 0.6671, 0.6665, 0.0558], ["Ga", 0.8335, 0.9995, 0.0559], ["Ga", 0.6661, 0.1666, 0.0564], ["Ga", 0.8334, 0.5, 0.0553], ["Ga", 0.999, 0.8333, 0.0561], ["Ga", 0.0007, 0.3348, 0.0554], ["N", 0.0, 0.5, 0.0701], ["N", 0.1667, 0.8333, 0.0701], ["N", 0.0, 0.0, 0.0701], ["N", 0.1667, 0.3333, 0.0701], ["N", 0.3333, 0.6667, 0.0701], ["N", 0.3333, 0.1667, 0.0701], ["N", 0.5, 0.5, 0.0701], ["N", 0.6667, 0.8333, 0.0701], ["N", 0.5, 0.0, 0.0701], ["N", 0.6667, 0.3333, 0.0701], ["N", 0.8333, 0.6667, 0.0701], ["N", 0.8333, 0.1667, 0.0701], ["Ga", 0.0, 0.5, 0.1124], ["Ga", 0.1667, 0.8333, 0.1124], ["Ga", 0.0, 0.0, 0.1124], ["Ga", 0.1667, 0.3333, 0.1124], ["Ga", 0.3333, 0.6667, 0.1124], ["Ga", 0.3333, 0.1667, 0.1124], ["Ga", 0.5, 0.5, 0.1124], ["Ga", 0.6667, 0.8333, 0.1124], ["Ga", 0.5, 0.0, 0.1124], ["Ga", 0.6667, 0.3333, 0.1124], ["Ga", 0.8333, 0.6667, 0.1124], ["Ga", 0.8333, 0.1667, 0.1124], ["N", 0.1667, 0.6667, 0.1263], ["N", 0.3333, 1.0, 0.1263], ["N", 0.1667, 0.1667, 0.1263], ["N", 0.3333, 0.5, 0.1263], ["N", 0.5, 0.8333, 0.1263], ["N", 0.5, 0.3333, 0.1263], ["N", 0.6667, 0.6667, 0.1263], ["N", 0.8333, 1.0, 0.1263], ["N", 0.6667, 0.1667, 0.1263], ["N", 0.8333, 0.5, 0.1263], ["N", 0.0, 0.8333, 0.1263], ["N", 1.0, 0.3333, 0.1263], ["Ga", 0.1667, 0.6667, 0.1687], ["Ga", 0.3333, 1.0, 0.1687], ["Ga", 0.1667, 0.1667, 0.1687], ["Ga", 0.3333, 0.5, 0.1687], ["Ga", 0.5, 0.8333, 0.1687], ["Ga", 0.5, 0.3333, 0.1687], ["Ga", 0.6667, 0.6667, 0.1687], ["Ga", 0.8333, 1.0, 0.1687], ["Ga", 0.6667, 0.1667, 0.1687], ["Ga", 0.8333, 0.5, 0.1687], ["Ga", 0.0, 0.8333, 0.1687], ["Ga", 1.0, 0.3333, 0.1687], ["N", 0.0, 0.5, 0.1825], ["N", 0.1667, 0.8333, 0.1825], ["N", 0.0, 0.0, 0.1825], ["N", 0.1667, 0.3333, 0.1825], ["N", 0.3333, 0.6667, 0.1825], ["N", 0.3333, 0.1667, 0.1825], ["N", 0.5, 0.5, 0.1825], ["N", 0.6667, 0.8333, 0.1825], ["N", 0.5, 0.0, 0.1825], ["N", 0.6667, 0.3333, 0.1825], ["N", 0.8333, 0.6667, 0.1825], ["N", 0.8333, 0.1667, 0.1825], ["Ga", 0.0, 0.5, 0.2249], ["Ga", 0.1667, 0.8333, 0.2249], ["Ga", 0.0, 0.0, 0.2249], ["Ga", 0.1667, 0.3333, 0.2249], ["Ga", 0.3333, 0.6667, 0.2249], ["Ga", 0.3333, 0.1667, 0.2249], ["Ga", 0.5, 0.5, 0.2249], ["Ga", 0.6667, 0.8333, 0.2249], ["Ga", 0.5, 0.0, 0.2249], ["Ga", 0.6667, 0.3333, 0.2249], ["Ga", 0.8333, 0.6667, 0.2249], ["Ga", 0.8333, 0.1667, 0.2249], ["N", 0.1667, 0.6667, 0.2387], ["N", 0.3333, 1.0, 0.2387], ["N", 0.1667, 0.1667, 0.2387], ["N", 0.3333, 0.5, 0.2387], ["N", 0.5, 0.8333, 0.2387], ["N", 0.5, 0.3333, 0.2387], ["N", 0.6667, 0.6667, 0.2387], ["N", 0.8333, 1.0, 0.2387], ["N", 0.6667, 0.1667, 0.2387], ["N", 0.8333, 0.5, 0.2387], ["N", 0.0, 0.8333, 0.2387], ["N", 1.0, 0.3333, 0.2387], ["H", 0.3333, 1.0, 0.2608], ["H", 0.1667, 0.1667, 0.2608], ["H", 0.3333, 0.5, 0.2608], ["H", 0.5, 0.8333, 0.2608], ["H", 0.6667, 0.6667, 0.2608], ["H", 0.6667, 0.1667, 0.2608], ["H", 0.8333, 0.5, 0.2608], ["H", 0.0, 0.8333, 0.2608], ["H", 1.0, 0.3333, 0.2608], ["O", 0.8222, 0.1412, 0.6502], ["O", 0.8374, 0.2367, 0.8197], ["Y", 0.0876, 0.4217, 0.7322], ["Y", 0.2842, 0.0091, 0.8669], ["O", 0.3984, 0.4212, 0.7095], ["Y", 0.3134, 0.8295, 0.8032], ["O", 0.652, 0.292, 0.9599], ["O", 0.1445, 0.6499, 0.9032], ["Al", 0.6439, 0.1344, 0.9498], ["O", 0.7666, 0.8515, 0.7986], ["O", 0.8208, 0.936, 0.9085], ["O", 0.9003, 0.7529, 0.8987], ["Y", 0.0381, 0.7265, 0.9304], ["O", 0.3253, 0.171, 0.9584], ["Al", 0.3267, 0.8379, 0.6599], ["O", 0.0584, 0.8201, 0.7056], ["Al", 0.0165, 0.5608, 0.7864], ["O", 0.5357, 0.9682, 0.7928], ["Y", 0.1752, 0.5025, 0.9306], ["O", 0.9457, 0.2355, 0.7064], ["Y", 0.5729, 0.6107, 0.7306], ["O", 0.184, 0.7891, 0.8474], ["O", 0.9564, 0.5499, 0.8211], ["O", 0.9778, 0.4987, 0.648], ["O", 0.2971, 0.9265, 0.7609], ["O", 0.3249, 0.6717, 0.9616], ["O", 0.9344, 0.4013, 0.7666], ["Y", 0.4915, 0.0983, 0.7367], ["O", 0.4921, 0.9722, 0.6471], ["O", 0.6362, 0.8158, 0.9604], ["O", 0.7261, 0.9992, 0.8486], ["O", 0.9551, 0.5074, 0.7072], ["Y", 0.0294, 0.1755, 0.6683], ["O", 0.1829, 0.3608, 0.6481], ["Y", 0.2328, 0.1103, 0.7927], ["Y", 0.6392, 0.9018, 0.7627], ["Y", 0.6503, 0.9706, 0.8912], ["O", 0.5066, 0.6697, 0.7712], ["O", 0.9872, 0.6641, 0.7621], ["O", 0.6633, 0.2596, 0.7697], ["Al", 0.6668, 0.6677, 0.6649], ["O", 0.1754, 0.8732, 0.9623], ["Y", 0.5674, 0.3774, 0.7939], ["O", 0.6731, 0.3309, 0.6474], ["O", 0.9723, 0.3412, 0.9058], ["O", 0.0348, 0.0045, 0.6487], ["Y", 0.9679, 0.0816, 0.7392], ["Y", 0.5914, 0.0912, 0.8312], ["O", 0.5145, 0.5211, 0.9593], ["Y", 0.4148, 0.3584, 0.928], ["Y", 0.9549, 0.6596, 0.6734], ["Y", 0.6065, 0.4259, 0.865], ["O", 0.6271, 0.4802, 0.9111], ["O", 0.8392, 0.11, 0.7718], ["Al", 0.9761, 0.9449, 0.8906], ["Al", 0.1764, 0.0194, 0.9466], ["O", 0.6077, 0.9904, 0.723], ["O", 0.9926, 0.5169, 0.9559], ["Y", 0.906, 0.0484, 0.82], ["Y", 0.2234, 0.3056, 0.8664], ["O", 0.1913, 0.6075, 0.7798], ["Y", 0.5801, 0.6885, 0.8183], ["Y", 0.521, 0.3342, 0.6774], ["O", 0.716, 0.6164, 0.8391], ["Y", 0.8117, 0.3939, 0.9217], ["Y", 0.3087, 0.7102, 0.8706], ["Y", 0.8725, 0.7763, 0.7692], ["O", 0.3504, 0.1767, 0.649], ["O", 0.0309, 0.9922, 0.7752], ["O", 0.4005, 0.7087, 0.8287], ["Y", 0.6236, 0.9338, 0.678], ["O", 0.7079, 0.5734, 0.696], ["O", 0.1361, 0.1427, 0.7065], ["O", 0.6863, 0.8251, 0.6464], ["O", 0.6139, 0.2964, 0.8319], ["Y", 0.8286, 0.3205, 0.6754], ["O", 0.8316, 0.4758, 0.8773], ["Al", 0.4807, 0.8049, 0.9474], ["O", 0.0651, 0.1373, 0.8914], ["O", 0.2462, 0.5966, 0.7109], ["O", 0.3836, 0.2485, 0.8794], ["O", 0.8047, 0.1528, 0.9616], ["O", 0.3365, 0.8953, 0.6954], ["O", 0.5141, 0.5163, 0.6487], ["O", 0.4555, 0.9606, 0.8686], ["O", 0.1466, 0.9611, 0.9101], ["O", 0.3746, 0.1684, 0.7098], ["O", 0.848, 0.6763, 0.959], ["O", 0.0048, 0.93, 0.8521], ["Y", 0.1857, 0.758, 0.7299], ["O", 0.3473, 0.0473, 0.8209], ["Y", 0.7854, 0.4547, 0.7365], ["Y", 0.2062, 0.0115, 0.6807], ["O", 0.1444, 0.2211, 0.8191], ["O", 0.6772, 0.1608, 0.9127], ["O", 0.309, 0.452, 0.9031], ["O", 0.7882, 0.8534, 0.7366], ["O", 0.1777, 0.3007, 0.7533], ["Y", 0.9638, 0.1564, 0.9312], ["Al", 0.808, 0.2439, 0.7824], ["Al", 0.2973, 0.2619, 0.7292], ["O", 0.0246, 0.0191, 0.9592], ["O", 0.1704, 0.8274, 0.6472], ["O", 0.6594, 0.2852, 0.707], ["O", 0.8113, 0.674, 0.6449], ["O", 0.4358, 0.4468, 0.8196], ["O", 0.6888, 0.5504, 0.7631], ["Y", 0.7062, 0.6952, 0.9305], ["O", 0.3921, 0.2536, 0.7629], ["O", 0.1667, 0.4611, 0.8463], ["Y", 0.9479, 0.395, 0.8539], ["O", 0.5039, 0.9725, 0.9605], ["Y", 0.9369, 0.6966, 0.8534], ["Y", 0.3399, 0.5392, 0.6756], ["Y", 0.2538, 0.4536, 0.8023], ["O", 0.5578, 0.7103, 0.6909], ["O", 0.3343, 0.6926, 0.6468], ["O", 0.4802, 0.7793, 0.9098], ["O", 0.1437, 0.3234, 0.9582]]}, "definitions": "The barrier for holes is the channel's valence edge less the insulator's, and that for electrons is the insulator's conduction edge less the channel's. By our own rule, the glass's valence edge passes over one filled level for every 20 anions, which in oxides usually puts it 0.2 to 0.7 eV under the highest, and with nitrogen can put it further. Its conduction edge passes over up to as many empty levels that are spread over fewer than ten atoms.", "run_times": ["r²SCAN and HSE06 on the channel's crystal (4 atoms): 11 s on 16 vCPUs (Intel Xeon).", "melt, quench and vibrations of the glass with PET-MAD, 6 runs (100 atoms): 1,628 to 1,835 s each on 4 vCPUs (AMD EPYC, Intel Xeon).", "r²SCAN relaxation of the glass in the DFT code, 6 runs (100 atoms): 88 to 340 s each on 16 vCPUs (AMD EPYC, Intel Xeon).", "levels of the glass in the DFT code, once with HSE06 and twice with dielectric-dependent PBE0, 6 runs (100 atoms): 212 to 380 s each on 16 vCPUs (AMD EPYC, Intel Xeon).", "melt and quench of the insulator on the channel with PET-MAD, 10 runs (287 atoms): 1,288 to 1,955 s each on 16 vCPUs (AMD EPYC).", "r²SCAN relaxation of the stack in the DFT code, 10 runs (377 atoms): 424 to 1,446 s each on 16 vCPUs (AMD EPYC, Intel Xeon)."]}